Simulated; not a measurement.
{"material": "A free film of non-polar orthorhombic (Pbcn) HfO2 with (010) faces, 5 layers of cations thick, at its crystal's own lattice, bare", "series": ["A free film of HfO2 with faces that come from the fluorite cube's {100}, 5 layers of cations thick, at its crystal's own lattice, bare. What changes is the phase and its face.", "A free film of non-polar orthorhombic (Pbcn) HfO2 with (010) faces, at its crystal's own lattice, bare. What changes is the thickness.", "A free film of a compound in the phase non-polar orthorhombic (Pbcn) with (010) faces, 5 layers of cations thick, at its crystal's own lattice, bare. What changes is the compound."], "method": "Plane-wave PAW DFT in VASP 6.6.1, with static nuclei and a 600 eV cutoff, on a neutral periodic film of Hf10O20 with 14 Å of vacuum and a dipole correction. It was cut from the crystal's r²SCAN+rVV10 structure (indexed on a cell of 4.899, 5.708 and 5.204 Å at 90.0°, 90.0° and 90.0°), with a face of 4.899 × 5.204 Å at 90.0°. Energies are on a 2×2 k-mesh that is shifted off Γ. Levels are on a 2×2 one with Γ, which can miss a band's edge, and so are HSE06's energies, as differences from r²SCAN+rVV10's. One-shot HSE06 is HSE06's energy and levels on r²SCAN+rVV10's orbitals, without self-consistency. There is no vibrational energy, substrate or electrode. The learned potential PET-MAD, with an electrostatic term of ours, relaxed 346 arrangements of a face on 2 cuts between the layers of cations, with the inside held, and then 10 whole films. It also relaxed 2 starts made from the forms that like films take at another thickness or strain, in a smaller cell or in a like compound. With steps from PET-MAD, r²SCAN+rVV10 relaxed 1 structure. No larger cell was searched, and no other phase unless this film or a like one fell into it. Every atom was free, with no symmetry. The other functionals' values are single points on that structure and on its crystal's. By our own marks, a film keeps its phase if at most a twentieth of its middle layers' bonds break, as few are new, and as vectors they lie within 0.35 Å of the crystal's on average. A bond that moves by over 1.2 Å counts as broken.", "known_errors": ["r²SCAN+rVV10's bare surface energies, as means over Wulff shapes, against 17 measured on oxides, nearly all by calorimetry on powders: 28% off on average (our mark is 25%), and 7 are too large in size; the changes between them are 79% off (mark 50%), and 37 of 49 go the right way. This missed our marks. The measurements disagree too: monoclinic ZrO2 has 3.45 J/m² by its heat of solution (Radha et al., 2009), and 1.93 by that of adsorbing water (Drazin and Castro, 2015).", "r²SCAN+rVV10's shifts of the outer atoms, against 18 from diffraction on TiO2, Al2O3, MgO and ZnO: 64% off on average (our mark is 40%), and 12 are too large in size; 16 of 18 have the right sign. This missed our marks.", "The crystals' ionisation energies in HSE06, one-shot or self-consistent, against 9 from photoemission on oxides and GaN: 7% off on average (our mark is 10%), and 3 are too large in size; the changes between them are 71% off (mark 50%), and 24 of 27 go the right way. This missed our marks.", "A search with twice the effort, from another seed, found a lower form, by over 0.02 J/m², in 0 of 40 bare films that keep their phase. The largest gain was 0.00 J/m², or 0% of their mean surface energy.", "The records give the forms so found, but a film with no such start may have missed as much.", "In PBEsol, Quantum ESPRESSO's energies for each area differ from VASP's by 1.1% on average, in 82 of our bare films.", "On average over the 348 of our bare HfO2 films that had both, one-shot HSE06 differs from self-consistent HSE06 by 0.3% in the energy for each area, +0.05 eV (+0.6%) in the ionisation energy and +0.13 eV (+2.5%) in the gap.", "Another code, our DFT code, with its own PAW files, puts the polar, antipolar and tetragonal crystals' r²SCAN+rVV10 energies over the monoclinic's within 2.1 meV per cation of VASP's, and within 3.5%."], "thickness_at_the_crystal's_density_nm": 1.43, "r²SCAN+rVV10_phase": "Of the 24 bonds that its middle has as cut, it has broken 0, and it has made 0 new. As vectors they lie 0.03 Å from the crystal's. The coordination there is 5.9. So it keeps its phase.", "energies": {"about": "The film's energy over that of its crystal, for the area of its two faces, so it's their mean.", "surface_energy_J_per_m2": {"r²SCAN+rVV10": 1.744, "r²SCAN": 1.533, "PBEsol": 1.422, "LDA": 1.626, "one-shot HSE06": 1.417, "HSE06": 1.414, "spread_as_percent_of_the_main_value": 19}, "the_compound's_usual_phase": "monoclinic (P2₁/c)", "the_film's_energy_over_that_phase's_crystal_meV_per_cation": {"r²SCAN+rVV10": 675.6, "r²SCAN": 580.8, "PBEsol": 585.7, "LDA": 702.4, "one-shot HSE06": 516.4, "HSE06": 515.5}, "its_own_crystal's_part_of_that_meV_per_cation": {"r²SCAN+rVV10": 120.4, "r²SCAN": 92.7, "PBEsol": 133.1, "LDA": 184.9, "one-shot HSE06": 65.4, "HSE06": 65.5}}, "r²SCAN+rVV10_stress": {"about": "The film's stress beyond its crystal's, as the mean of its two faces. It's positive where a face would shrink, and x is along the cell's first axis.", "surface_stress_N_per_m": {"xx": 1.08, "yy": 3.41, "xy": 0.03}}, "levels_eV": {"the_top's_vacuum_over_the_bottom's": {"r²SCAN+rVV10": -0.01, "r²SCAN": -0.01, "PBEsol": -0.01, "LDA": -0.01, "HSE06": -0.01}, "about_the_edges": "Against the vacuum beside each face. The film's own edges are its last filled and first empty levels, wherever in the film they lie. The crystal's edges are those of the bulk, placed by the mean potential at the middle layers' cations, so they leave out surface states and confinement.", "the_film's_own_edges": {"r²SCAN+rVV10": {"top": {"ionisation_energy": 7.29, "electron_affinity": 2.65}, "bottom": {"ionisation_energy": 7.3, "electron_affinity": 2.66}, "gap": 4.65}, "one-shot HSE06": {"top": {"ionisation_energy": 8.07, "electron_affinity": 2.17}, "bottom": {"ionisation_energy": 8.07, "electron_affinity": 2.18}, "gap": 5.9}, "HSE06": {"top": {"ionisation_energy": 8.01, "electron_affinity": 2.23}, "bottom": {"ionisation_energy": 8.02, "electron_affinity": 2.24}, "gap": 5.78}}, "the_crystal's_edges": {"r²SCAN+rVV10": {"top": {"ionisation_energy": 7.83, "electron_affinity": 2.44}, "bottom": {"ionisation_energy": 7.84, "electron_affinity": 2.45}, "gap": 5.38}, "one-shot HSE06": {"top": {"ionisation_energy": 8.57, "electron_affinity": 1.97}, "bottom": {"ionisation_energy": 8.58, "electron_affinity": 1.98}, "gap": 6.6}, "HSE06": {"top": {"ionisation_energy": 8.54, "electron_affinity": 2.06}, "bottom": {"ionisation_energy": 8.55, "electron_affinity": 2.07}, "gap": 6.49}}}, "r²SCAN+rVV10_structure": {"about": "Coordinations are Hoppe's effective ones, with their weighted bond lengths. An anion's charge is Bader's, with its hydrogens'. A face's anions are those down to 1.2 Å under its outer layer of cations. As cut, each layer has cations at more than one height, and the spacings are between the layers' mean heights, not between single planes.", "space_group_within_0.05_A": "P2_12_12", "its_cut_leaves_two_like_faces": true, "the_crystal": {"coordination": 5.9, "bond_A": 2.081, "bader_charge_e": 2.67, "anions": ["8 O on 3 cations at 2.09 Å, -1.33 e"]}, "layers_of_cations_from_the_top": {"coordination": [4.8, 5.8, 5.9, 5.8, 4.8], "bond_A": [2.037, 2.08, 2.081, 2.08, 2.037], "bader_charge_e": [2.59, 2.66, 2.66, 2.66, 2.59]}, "spacings_between_them_A": [2.795, 2.838, 2.839, 2.794], "their_changes_from_the_crystal's_percent": [-2.1, -0.6, -0.5, -2.1], "each_face's_anions_and_any_foreign_ones_inside": {"top": ["2 O on 2 cations at 2.01 Å, -1.28 e", "2 O on 3 cations at 2.07 Å, -1.31 e"], "bottom": ["2 O on 2 cations at 2.01 Å, -1.28 e", "2 O on 3 cations at 2.07 Å, -1.31 e"]}, "cell_A": [[4.899, 0.0, 0.0], [0.0, 5.204, 0.0], [0.0, 0.0, 27.0]], "fractional_positions": {"O": "0.7463 0.9737 0.7411; 0.2546 0.5330 0.7411; 0.2310 0.0642 0.6779; 0.7698 0.4427 0.6779; 0.7705 0.9355 0.6369; 0.2304 0.5715 0.6369; 0.2736 0.0770 0.5740; 0.7274 0.4301 0.5740; 0.7277 0.9294 0.5313; 0.2733 0.5777 0.5313; 0.2277 0.0776 0.4687; 0.7732 0.4294 0.4687; 0.2274 0.5769 0.4261; 0.7736 0.9301 0.4260; 0.2706 0.0714 0.3631; 0.7305 0.4355 0.3631; 0.2698 0.5640 0.3221; 0.7312 0.9428 0.3221; 0.2464 0.0328 0.2589; 0.7545 0.4738 0.2589", "Hf": "0.5005 0.2534 0.7169; 0.0005 0.7534 0.7005; 0.0005 0.2535 0.6184; 0.5005 0.7535 0.5919; 0.5005 0.2535 0.5141; 0.0005 0.7535 0.4860; 0.0005 0.2535 0.4081; 0.5005 0.7534 0.3816; 0.5004 0.2533 0.2996; 0.0004 0.7533 0.2832"}}, "run_times": ["a crystal's r²SCAN+rVV10 relaxation in VASP, with steps from PET-MAD, 2 runs (12 atoms): 415 to 473 s each on 16 vCPUs (AMD EPYC).", "a search of the faces with the learned potential PET-MAD, 2 runs (30 atoms): 147 to 169 s each on 16 vCPUs (Intel Xeon).", "a film's r²SCAN+rVV10 relaxation in VASP, with steps from PET-MAD (30 atoms): 431 s on 16 vCPUs (AMD EPYC).", "relaxations with the learned potential PET-MAD (30 atoms): 34 s on 8 vCPUs (AMD EPYC).", "a film's single points in VASP, in r²SCAN+rVV10, r²SCAN, PBEsol and the LDA, with Bader's charges by critic2 (30 atoms): 379 s on 16 vCPUs (Intel Xeon).", "a film's one-shot HSE06 single point in VASP, after one in r²SCAN+rVV10 (30 atoms): 260 s on 16 vCPUs (AMD EPYC).", "a film's HSE06 single point in VASP, after one in r²SCAN+rVV10 (30 atoms): 1,397 s on 16 vCPUs (AMD EPYC).", "a crystal's single points in VASP, in r²SCAN+rVV10, r²SCAN, PBEsol and the LDA, with Bader's charges by critic2 (12 atoms): 131 s on 8 vCPUs (Intel Xeon).", "a crystal's one-shot HSE06 single point in VASP, after one in r²SCAN+rVV10, 3 runs (12 atoms): 96 to 192 s each on 8 vCPUs (AMD EPYC).", "a crystal's HSE06 single point in VASP, after one in r²SCAN+rVV10 (12 atoms): 729 s on 16 vCPUs (AMD EPYC).", "a crystal's single points in VASP, in r²SCAN+rVV10, r²SCAN, PBEsol and the LDA, with Bader's charges by critic2, 2 runs (12 atoms): 176 to 228 s each on 16 vCPUs (AMD EPYC).", "a crystal's HSE06 single point in VASP, after one in r²SCAN+rVV10, 2 runs (12 atoms): 583 to 905 s each on 32 vCPUs (AMD EPYC)."]}